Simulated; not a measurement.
{"formula": "Y2ScAl2", "space_group": "P4/mbm", "property": "electric field gradients and quadrupole couplings", "method": {"name": "r²SCAN", "program": "dft", "known_error": "In our tests on 74 crystals, 83 quadrupole couplings of various elements lay typically 10% from the measured ones, and within 25% four times in five, though small ones can be far off."}, "notes": ["The gradients are for atoms at rest. Vzz is the tensor's principal value of largest size. A coupling is the size of eQVzz/h, for the isotope's tabulated quadrupole moment Q (Stone, IAEA, INDC(NDS)-0833, 2021)."], "caution": "Some of these results are doubtful; see the notes after them.", "values": {"sites": {"Y": {"Vzz_1e21_V_per_m2": 3.72, "asymmetry": 0.71}, "Sc": {"Vzz_1e21_V_per_m2": 3.3, "asymmetry": 0.0, "isotope": "45Sc", "quadrupole_coupling_size_MHz": 17.5, "highest_NQR_line_MHz": 3.76}, "Al": {"Vzz_1e21_V_per_m2": -0.76, "asymmetry": 0.49, "Vzz_axis": "at right angles to c", "isotope": "27Al", "quadrupole_coupling_size_MHz": 2.7, "highest_NQR_line_MHz": 0.778}}}, "structure": {"cell": {"a": 7.653, "c": 4.314}, "sites": [["Y", "4g", 0.1757, 0.6757, 0], ["Sc", "2b", 0, 0, 0.5], ["Al", "4h", 0.3779, 0.8779, 0.5]], "relaxed_in": "r²SCAN", "starting_structure": "a calculated one from the Alexandria database"}, "ground_state": {"method": "r²SCAN", "program": "dft", "energy_above_hull_meV_per_atom": 25, "magnetic_order": "none"}, "notes_on_the_results": {"notes": ["By Löwdin's projections, Al's p orbital along the axis of Vzz holds 0.98 electrons, and the two across it 0.86 each on average. These counts move charge from anions to cations, so they compare only between sites with like neighbours, and to about 0.03 electron. In our tests an imbalance of under 0.2 electron followed the gradient poorly.", "At Y and Sc, a coarser mesh of k-points may change the gradient by up to a quarter, or by 0.04 × 10²¹ V/m² where it is small."]}, "run_times": {"this_property": ["r²SCAN single point with electric field gradients (10 atoms, 1,536 k-points): 10 s on 16 vCPUs (AMD EPYC).", "r²SCAN single point with electric field gradients (10 atoms, 720 k-points): 18 s on 4 vCPUs (AMD EPYC).", "r²SCAN single point (10 atoms, 350 k-points): 15 s on 4 vCPUs (AMD EPYC).", "Together these used 4.9 vCPU-minutes."]}}